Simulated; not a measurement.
{"material": "amorphous SiO₂/largely crystalline HfO₂ with an oxide layer of 50% Cs and 50% Nb", "family": "dipole layers between amorphous silica and largely crystalline hafnia", "design": {"dopant": "Cs", "codopant": "Nb", "share": 50}, "added_cations_1e14_per_cm2": {"Cs": 3.63, "Nb": 3.63}, "method": "Learned potentials made this structure. NEP89 quenched the two films, and PET-MAD relaxed them, and then, with every mass set to 25 u, melted the middle of the stack at 5000 K, held it at 3200 K for 4.5 ps, cooled it to 1400 K in 9 ps and then to 100 K, and relaxed it. r²SCAN at 500 eV (PAW, Γ point, dipole correction) then relaxed it for up to 12 steps, towards 0.12 eV/Å. Atoms tagged 0 stayed where the potentials put them, and those tagged 2 moved as one body. The undoped stacks' and crystalline oxides' values were calculated beforehand in the DFT code, with the same PAW files. A threshold shift is the vacuum step of a blank, which is the same stack with a layer of HfO₂, less this stack's.", "check_against_measurements": "This method missed its check: for six elements, differences between mean shifts were 0.32 V off, where 0.25 was allowed and predicting no change gives 0.44. That supports a large change's direction, and not its size. The other quantities are unchecked. No measured shift was compared for Cs. No measured shift was compared for Nb.", "limits": "There is no silicon channel, gate metal or fixed charge, and the layer was put at the interface by hand. The potentials have no explicit long-range electrostatics. PET-MAD's energies favour large dipoles more than r²SCAN's do, so it probably exaggerates differences between layers. The slab's free faces can set its gap. The melt's height is fixed by an assumed volume for each oxide, which the added thickness mostly repeats.", "note": "This is one small glass. Its step scatters from glass to glass by 0.6 to 1.2 V, depending on the layer, so only the mean of many is a prediction. A state's shares are as the DFT code divides it among the atoms, and another division would give other shares.", "zero_of_the_shifts": "The blank only adds HfO₂ to HfO₂, which should shift nothing, yet its vacuum step lies 0.26 ± 0.05 V from that of the stack with no layer, for an unknown cause. So the zero of these shifts is unsure by about that much, and those from the blank were mostly more negative than the measured ones.", "threshold_shift_of_all_cells_V": {"mean": -1.12, "standard_error": 0.103, "cells": 126, "mean_from_the_stack_with_no_layer": -0.86}, "r2SCAN": {"vacuum_step_hafnia_less_silica_eV": -1.402, "slab_gap_eV": 2.579, "highest_filled_state_shares": {"O": 0.91, "Si": 0.04, "Hf": 0.0, "Nb": 0.0, "Cs": 0.05}, "lowest_empty_state_shares": {"O": 0.32, "Si": 0.0, "Hf": 0.03, "Nb": 0.65, "Cs": 0.0}, "threshold_shift_V": -0.375, "largest_force_left_eV_per_angstrom": 0.063, "dopants": {"Cs": {"effective_coordination_number": 5.5, "oxygen_bond_angstrom": 3.011, "share_of_its_oxygens_on_Si": 0.87, "share_of_its_oxygens_on_Hf": 0.13}, "Nb": {"effective_coordination_number": 4.8, "oxygen_bond_angstrom": 1.931, "share_of_its_oxygens_on_Si": 0.21, "share_of_its_oxygens_on_Hf": 0.68}}, "Si_O_Si_bridges": 44, "oxygens_on_one_Si": 8, "O_O_bonds": 0}, "structure_from_the_learned_potentials": {"cell_angstrom": [10.5, 10.5, 31.0], "elements": "O O Si O Si Si Si O O O O Si O O O O O O O Si O Si O Si O Si Si O O Si O Si O O O O O Si O O Si O Si Si O O Si O O O O Si Si O O O Si O Si O O O O O O O O Si O Si Si O O O O O Hf O O Hf Hf Hf O O Hf O O O O O Hf O O Hf Hf Hf Hf O O O O O Hf O Hf O O O Hf O O O O O O O Hf Hf Hf Hf Hf O Hf Hf O O O O O O Hf O O Hf O O O Hf O O Hf O O O O Nb O Cs Cs O O O Nb O O Nb O Cs O O O Nb O Cs", "tags": "10101110010010010110101010010010010000111011101000000100111001110110001011212111111121122221121212111121122121122222111111212111111121111221111111111111111111111111", "positions_angstrom": [[3.47, 1.257, 10.251], [4.858, 1.587, 7.92], [5.064, 6.954, 9.79], [4.294, 5.002, 6.998], [10.365, 2.282, 12.152], [2.813, 1.351, 11.765], [0.585, 8.047, 14.484], [9.667, 4.363, 6.402], [8.791, 8.791, 8.546], [1.167, 1.416, 11.601], [9.619, 6.216, 8.066], [8.195, 3.984, 7.023], [4.382, 6.19, 11.067], [8.882, 0.385, 5.451], [7.023, 5.058, 6.667], [9.831, 3.288, 10.863], [2.601, 3.229, 6.186], [3.272, 10.377, 12.44], [7.406, 2.432, 10.615], [2.325, 1.642, 6.287], [2.689, 0.604, 17.516], [7.65, 1.052, 6.297], [3.876, 7.847, 13.032], [9.894, 7.629, 8.802], [6.335, 6.508, 12.69], [5.708, 5.776, 7.255], [1.197, 8.036, 6.526], [9.014, 6.288, 12.658], [0.794, 8.129, 8.124], [0.125, 5.529, 6.972], [5.951, 8.167, 10.402], [8.999, 10.402, 8.551], [2.305, 1.253, 7.89], [5.081, 7.292, 15.508], [0.942, 1.291, 5.544], [7.701, 0.554, 7.849], [5.988, 5.991, 8.842], [3.509, 1.893, 8.797], [6.889, 0.059, 10.918], [8.217, 8.616, 11.866], [4.717, 6.468, 12.666], [0.524, 9.231, 5.674], [6.716, 9.074, 11.501], [4.263, 9.417, 13.248], [7.502, 4.281, 13.554], [8.339, 3.732, 8.62], [7.608, 5.428, 12.512], [3.242, 3.494, 8.806], [4.696, 9.592, 7.363], [5.389, 7.23, 6.593], [7.774, 2.646, 6.244], [4.857, 0.524, 6.662], [4.173, 8.086, 7.271], [7.705, 5.004, 10.912], [3.883, 7.493, 8.764], [3.593, 0.827, 5.678], [8.362, 3.687, 10.241], [4.366, 9.844, 14.828], [9.503, 7.646, 11.943], [1.544, 5.079, 7.632], [6.196, 0.616, 5.763], [9.027, 1.281, 12.355], [3.41, 2.536, 12.591], [10.068, 7.416, 10.418], [0.556, 6.672, 5.905], [9.268, 0.497, 9.992], [0.228, 3.114, 13.422], [10.387, 0.167, 6.031], [2.803, 8.039, 6.41], [2.924, 4.26, 7.402], [8.143, 1.053, 11.012], [10.269, 0.291, 7.641], [2.536, 2.725, 22.803], [8.52, 1.029, 22.725], [6.097, 4.505, 23.725], [5.705, 8.151, 17.837], [1.822, 6.251, 24.702], [5.036, 6.222, 22.328], [2.998, 1.018, 20.771], [1.495, 6.267, 20.991], [6.806, 6.515, 19.062], [1.694, 9.396, 17.174], [10.229, 8.949, 17.492], [8.482, 8.012, 22.727], [9.507, 1.002, 24.48], [5.66, 7.953, 20.207], [7.567, 4.473, 19.112], [6.095, 1.004, 23.732], [8.293, 2.752, 24.827], [3.152, 8.003, 24.664], [6.985, 6.257, 23.107], [1.881, 9.013, 19.155], [3.142, 4.45, 20.858], [1.822, 9.748, 24.706], [4.112, 7.989, 22.825], [6.986, 2.754, 23.108], [1.476, 2.766, 20.947], [8.291, 6.247, 24.822], [7.598, 6.304, 20.998], [0.569, 4.519, 21.474], [2.286, 6.205, 19.114], [10.003, 9.77, 20.201], [9.509, 4.503, 24.467], [2.3, 2.766, 19.039], [6.732, 2.582, 19.27], [3.148, 1.0, 24.653], [0.07, 2.745, 23.764], [5.608, 0.189, 17.317], [6.985, 9.754, 23.11], [8.507, 4.531, 22.689], [2.539, 6.186, 22.838], [8.291, 9.748, 24.833], [0.07, 6.25, 23.766], [0.069, 9.748, 23.775], [6.095, 8.004, 23.734], [0.782, 4.498, 25.54], [4.058, 4.498, 22.801], [4.078, 1.007, 22.815], [6.318, 9.738, 19.393], [9.053, 4.56, 20.702], [3.409, 4.53, 18.771], [9.976, 6.292, 20.06], [9.507, 8.003, 24.476], [9.101, 8.044, 20.763], [3.15, 4.504, 24.652], [0.532, 7.975, 21.608], [3.063, 7.885, 21.037], [2.558, 9.789, 22.821], [5.533, 1.114, 20.022], [7.544, 9.822, 21.105], [3.803, 7.794, 19.12], [5.019, 9.767, 22.321], [0.782, 1.003, 25.549], [9.103, 1.0, 20.737], [8.0, 8.334, 18.955], [4.919, 5.84, 18.87], [9.949, 2.792, 20.084], [1.821, 2.75, 24.7], [0.781, 7.997, 25.547], [7.903, 1.027, 18.975], [1.468, 9.672, 21.0], [5.026, 2.755, 22.293], [7.529, 2.752, 21.099], [0.588, 1.02, 21.476], [8.029, 6.461, 17.295], [5.574, 9.186, 16.234], [3.266, 5.055, 16.66], [9.472, 4.474, 15.493], [6.034, 2.036, 13.684], [1.182, 9.363, 15.185], [1.676, 6.842, 14.757], [7.432, 9.177, 15.888], [8.727, 8.1, 16.834], [4.232, 9.797, 19.21], [4.019, 5.488, 13.773], [3.775, 1.208, 18.989], [0.203, 8.195, 12.901], [1.733, 4.978, 11.46], [5.837, 9.398, 12.819], [3.09, 7.976, 16.997], [9.709, 7.568, 15.278], [3.452, 6.428, 15.442], [4.81, 2.911, 18.454], [2.355, 2.414, 15.164]]}, "structure_after_r2SCAN": {"cell_angstrom": [10.5, 10.5, 31.0], "elements": "O O Si O Si Si Si O O O O Si O O O O O O O Si O Si O Si O Si Si O O Si O Si O O O O O Si O O Si O Si Si O O Si O O O O Si Si O O O Si O Si O O O O O O O O Si O Si Si O O O O O Hf O O Hf Hf Hf O O Hf O O O O O Hf O O Hf Hf Hf Hf O O O O O Hf O Hf O O O Hf O O O O O O O Hf Hf Hf Hf Hf O Hf Hf O O O O O O Hf O O Hf O O O Hf O O Hf O O O O Nb O Cs Cs O O O Nb O O Nb O Cs O O O Nb O Cs", "tags": "10101110010010010110101010010010010000111011101000000100111001110110001011212111111121122221121212111121122121122222111111212111111121111221111111111111111111111111", "positions_angstrom": [[3.45, 1.24, 10.238], [4.858, 1.587, 7.92], [5.048, 6.935, 9.783], [4.294, 5.002, 6.998], [10.322, 2.28, 12.132], [2.759, 1.328, 11.729], [0.49, 7.985, 14.413], [9.667, 4.363, 6.402], [8.791, 8.791, 8.546], [1.114, 1.404, 11.575], [9.619, 6.216, 8.066], [8.195, 3.984, 7.023], [4.364, 6.13, 11.029], [8.882, 0.385, 5.451], [7.023, 5.058, 6.667], [9.79, 3.279, 10.852], [2.601, 3.229, 6.186], [3.197, 10.343, 12.376], [7.37, 2.416, 10.597], [2.325, 1.642, 6.287], [2.562, 0.555, 17.396], [7.65, 1.052, 6.297], [3.81, 7.814, 12.931], [9.894, 7.629, 8.802], [6.281, 6.459, 12.698], [5.708, 5.776, 7.255], [1.197, 8.036, 6.526], [8.958, 6.262, 12.628], [0.794, 8.129, 8.124], [0.125, 5.529, 6.972], [5.911, 8.156, 10.408], [8.999, 10.402, 8.551], [2.305, 1.253, 7.89], [4.972, 7.272, 15.416], [0.942, 1.291, 5.544], [7.701, 0.554, 7.849], [5.988, 5.991, 8.842], [3.509, 1.893, 8.797], [6.848, 0.057, 10.942], [8.162, 8.599, 11.86], [4.666, 6.43, 12.627], [0.524, 9.231, 5.674], [6.665, 9.068, 11.504], [4.177, 9.38, 13.187], [7.484, 4.242, 13.552], [8.339, 3.732, 8.62], [7.562, 5.393, 12.513], [3.242, 3.494, 8.806], [4.696, 9.592, 7.363], [5.389, 7.23, 6.593], [7.774, 2.646, 6.244], [4.857, 0.524, 6.662], [4.173, 8.086, 7.271], [7.644, 4.978, 10.91], [3.883, 7.493, 8.764], [3.593, 0.827, 5.678], [8.319, 3.677, 10.236], [4.208, 9.796, 14.768], [9.437, 7.618, 11.911], [1.544, 5.079, 7.632], [6.196, 0.616, 5.763], [8.988, 1.282, 12.355], [3.352, 2.516, 12.558], [10.029, 7.389, 10.406], [0.556, 6.672, 5.905], [9.236, 0.485, 10.001], [0.189, 3.126, 13.394], [10.387, 0.167, 6.031], [2.803, 8.039, 6.41], [2.924, 4.26, 7.402], [8.107, 1.045, 11.013], [10.269, 0.291, 7.641], [2.382, 2.676, 22.665], [8.363, 0.983, 22.586], [5.935, 4.454, 23.581], [5.551, 8.127, 17.72], [1.661, 6.2, 24.558], [4.882, 6.169, 22.188], [2.861, 0.982, 20.638], [1.342, 6.218, 20.851], [6.666, 6.451, 18.921], [1.567, 9.341, 17.073], [10.11, 8.87, 17.407], [8.319, 7.962, 22.585], [9.346, 0.952, 24.336], [5.531, 7.897, 20.08], [7.426, 4.415, 18.973], [5.934, 0.954, 23.588], [8.132, 2.701, 24.682], [2.99, 7.952, 24.519], [6.823, 6.206, 22.963], [1.739, 8.96, 19.044], [2.984, 4.402, 20.727], [1.661, 9.698, 24.561], [3.958, 7.937, 22.687], [6.824, 2.703, 22.963], [1.33, 2.724, 20.803], [8.13, 6.196, 24.678], [7.455, 6.242, 20.862], [0.407, 4.47, 21.344], [2.134, 6.151, 18.981], [9.855, 9.722, 20.084], [9.348, 4.452, 24.323], [2.15, 2.726, 18.899], [6.593, 2.521, 19.123], [2.986, 0.95, 24.509], [-0.091, 2.694, 23.619], [5.474, 0.172, 17.203], [6.824, 9.704, 22.966], [8.345, 4.474, 22.548], [2.384, 6.136, 22.702], [8.129, 9.698, 24.688], [-0.092, 6.199, 23.622], [-0.092, 9.698, 23.631], [5.933, 7.954, 23.59], [0.621, 4.447, 25.395], [3.897, 4.448, 22.664], [3.924, 0.956, 22.673], [6.177, 9.686, 19.275], [8.907, 4.508, 20.562], [3.265, 4.488, 18.635], [9.83, 6.239, 19.912], [9.346, 7.952, 24.331], [8.957, 7.994, 20.621], [2.988, 4.454, 24.507], [0.375, 7.92, 21.479], [2.914, 7.827, 20.906], [2.404, 9.738, 22.684], [5.403, 1.068, 19.894], [7.402, 9.78, 20.972], [3.668, 7.746, 19.001], [4.866, 9.717, 22.174], [0.62, 0.952, 25.405], [8.962, 0.955, 20.6], [7.857, 8.288, 18.818], [4.776, 5.798, 18.748], [9.811, 2.745, 19.931], [1.66, 2.699, 24.556], [0.619, 7.946, 25.403], [7.778, 0.982, 18.832], [1.311, 9.622, 20.876], [4.873, 2.706, 22.145], [7.384, 2.697, 20.956], [0.44, 0.983, 21.342], [7.886, 6.408, 17.173], [5.477, 9.158, 16.126], [3.152, 4.995, 16.56], [9.388, 4.324, 15.574], [5.935, 2.052, 13.672], [1.061, 9.316, 15.1], [1.592, 6.789, 14.651], [7.337, 9.144, 15.799], [8.617, 8.039, 16.719], [4.095, 9.749, 19.101], [3.937, 5.454, 13.712], [3.636, 1.166, 18.857], [0.146, 8.177, 12.836], [1.65, 5.017, 11.478], [5.771, 9.373, 12.82], [2.939, 7.902, 16.888], [9.616, 7.484, 15.185], [3.351, 6.39, 15.37], [4.664, 2.862, 18.331], [2.28, 2.385, 15.092]]}, "run_times": ["melt and quench of 2 cells with the learned potential PET-MAD, 64 runs (164 atoms): 2,175 to 7,073 s each on 4 vCPUs (AMD EPYC, Intel Xeon).", "r²SCAN relaxation, 127 runs (164 atoms): 113 to 1,420 s each on 16 vCPUs (AMD EPYC, Intel Xeon).", "HSE06 single point, 4 runs (164 atoms): 481 to 994 s each on 16 vCPUs (AMD EPYC, Intel Xeon)."]}